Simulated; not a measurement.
{"formula": "TiFePd2", "space_group": "P4/mmm", "property": "magnetocrystalline anisotropy and orbital moments", "method": {"name": "r²SCAN with spin–orbit coupling, in the projected form, by second variation, summed by tetrahedra", "program": "dft", "known_error": "On 20 ferromagnetic metals in our tests, given their measured structures and orders, it had the measured easy direction for 16 and the anisotropy constant within a factor of two for 10, but another order can reverse its sign. r²SCAN has no unique form for spins that can tilt. On 60 random magnets with small cells, in the DFT code but with smearing, older PAW data and coarser k-meshes, the spin–orbit part in its multicollinear form, which we trust less, differed from the projected form's by a median of 21%, and had the other sign for 6. In the projected form, second variation came within 10% of self-consistent runs for 56 of the 58 of those that had both."}, "notes": ["The anisotropy is for 0 K, and includes the dipolar energy. We haven't tested the orbital moments against measurements.", "The remaining notes are on the crystal's structure and ground state.", "r²SCAN puts the magnetic metals Cr, Fe and Co too low in energy beside many of their compounds, so one that has been made can seem unstable, most of all where that element is among its competing phases.", "r²SCAN can give a metal moments that are too large, or that the real one lacks, and can choose the wrong order."], "caution": "Some of these results are doubtful; see the notes after them.", "structure": {"cell": {"a": 3.858, "c": 3.832}, "sites": [["Ti", "1a", 0, 0, 0], ["Fe", "1c", 0.5, 0.5, 0], ["Pd", "2e", 0, 0.5, 0.5]], "relaxed_in": "r²SCAN", "starting_structure": "a calculated one from the Alexandria database"}, "values": {"anisotropy_constant_MJ_per_m3": 0.075, "anisotropy_energy_meV_per_magnetic_atom": 0.027, "easy_axis": "c", "direction_is_clear_of_the_k_point_error": false, "spin_magnetisation_T": 0.37, "orbital_moments_μB": {"spins along c": {"Ti": -0.016, "Fe": 0.056, "Pd": 0.01}, "spins along a": {"Ti": -0.012, "Fe": 0.051, "Pd": 0.013}}}, "ground_state": {"method": "r²SCAN", "program": "dft", "energy_above_hull_meV_per_atom": 61, "magnetic_order": "ferrimagnetic"}, "notes_on_the_results": {"notes": ["Spin–orbit coupling is added to the collinear state by second variation. In r²SCAN the spin moments within atomic spheres are Ti −0.86, Fe 2.90, Pd 0.08 μB. The magnetic atoms are taken to be those of Fe.", "The easy axis comes out as c. Spins at right angles to it, along a, cost 0.0268 meV per magnetic atom more, so K = 0.075 MJ/m³, to within about 0.046 from the k-points and how they are summed. K is too near its error, so which direction is easier isn't settled.", "In meV per magnetic atom, the energy along a less that along c is made of −0.033 from spin–orbit coupling in second variation with smearing, +0.019 from removing the smearing and +0.041 from the dipolar fields between the atoms (without a sample's shape). Half the change in each element's spin–orbit energy is Ti −0.006, Fe +0.139, Pd −0.171. That splits what two elements cause together equally between them, and would add up to the first part if second order were exact. The shares leave out what removing the smearing adds, so they are at best a rough guide to which element causes the anisotropy.", "Orbital moments are means over a site's atoms, projected on orthogonalised (Löwdin) atomic orbitals, in second variation, and positive where parallel to the atom's spin.", "The anisotropy field 2|K|/M would be 0.51 T and the hardness 0.83, but no field, magnetic hardness or energy product is given as a value, since K's sign isn't settled.", "The elements' parts nearly cancel, so second variation may be far off a self-consistent result.", "The dipolar part is summed over the spin density of the run without spin–orbit coupling. It leaves out each atom's field on itself, taking an atom to be all the points that lie nearest to it. With touching spheres as the atoms, it would be +0.043 meV per magnetic atom, in place of +0.041.", "In its projected form, r²SCAN sees the spin density only along the direction that is being tested, so a tilt of the spins away from that direction has no exchange field.", "The finest k-mesh has 5,488 points. The directions' energies are summed on it by tetrahedra, which have no smearing but converge more slowly with the k-mesh. The density, the spin and orbital moments and the elements' shares have a Gaussian smearing of 0.1 eV. The PAW data and the cutoff, of 561 eV, are the defaults of the DFT code."]}, "run_times": {"this_property": ["r²SCAN single point (4 atoms, 686 k-points, spin-polarised): 19 s on 4 vCPUs (Intel Xeon).", "NumPy and SciPy, dipolar sum over the spin density: 2 s on 4 vCPUs (Intel Xeon).", "r²SCAN single point with force-theorem magnetic anisotropy, continued from the converged state (4 atoms, 686 k-points, 5,488-point k-mesh for the non-self-consistent bands, spin-polarised): 95 s on 4 vCPUs (Intel Xeon).", "Together these used 7.7 vCPU-minutes."]}}